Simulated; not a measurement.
{"formula": "Mn2ZnAs2", "space_group": "P-3m1", "property": "relaxed structure and ground state", "method": {"name": "vdW-DF2", "program": "VASP 6.6.1", "in_general": "The crystal is relaxed with density functional theory in VASP, a plane-wave PAW code, using vdW-DF2, a nonlocal van der Waals functional, with spin. DFT starts from a learned potential's guess (PET-MAD or PET-OMat) where that lies near the starting structure, and from the starting structure too where the guess goes far. A few collinear magnetic orders are tried wherever a moment survives, and the relaxation keeps the starting symmetry unless such an order lowers it. All this is at 0 K, for perfectly ordered crystals, without zero-point energy, spin–orbit coupling or a Hubbard U. VASP gives the energies, forces and stresses, and our own optimiser moves the atoms and the cell, with the stress corrected for the finite cutoff.", "caveats": ["This functional's exchange is a GGA's, which makes a magnetic insulator's gap far too narrow, or closes it. In our test rev-vdW-DF2 gave NiCl₂ 1.0 eV, where HSE06 gave 4.2.", "This follows a structure of 1991, with all the Zn in octahedra. The real crystal may have Zn and Mn mixed."]}, "notes": ["This functional's exchange is a GGA's, which makes a magnetic insulator's gap far too narrow, or closes it. In our test rev-vdW-DF2 gave NiCl₂ 1.0 eV, where HSE06 gave 4.2."], "structure": {"cell": {"a": 4.087, "c": 9.579}, "sites": [["Mn", "2d", "1/3", "2/3", 0.4076], ["Zn", "1a", 0, 0, 0], ["As", "2d", "1/3", "2/3", 0.6723]], "relaxed_in": "vdW-DF2", "starting_structure": "a calculated one from the Materials Project", "before_relaxation": {"space_group": "P-3m1", "cell": {"a": 3.958, "c": 6.418}, "sites": [["Mn", "2d", "1/3", "2/3", 0.3775], ["Zn", "1a", 0, 0, 0], ["As", "2d", "1/3", "2/3", 0.7563]]}}, "values": {"volume_Å3_per_atom": 27.71, "density_g_per_cm3": 3.9, "formation_energy_eV_per_atom": 0.049, "band_gap_eV": 0.0, "magnetic_order": "antiferromagnetic", "net_spin_moment_μB_per_formula_unit": 0.0, "largest_atomic_spin_moment_μB": 3.15}, "notes_on_the_results": {"notes": ["Relaxed Mn₂ZnAs₂: space group P-3m1, 5 atoms in the primitive cell, 27.71 Å³ per atom, 3.90 g/cm³", "Neighbours: Mn has 4 As (3 at 2.48 and 1 at 2.54 Å) and 3 Mn at 2.95 Å [MnAs₄ tetrahedron]. Zn has 6 As at 3.93 Å. As has 4 Mn (3 at 2.48 and 1 at 2.54 Å) and 3 Zn at 3.93 Å.", "The strongest bonds, judged by their lengths, form layers and single Zn atoms, and the shortest contact between those is Zn–As at 3.93 Å.", "DFT ends in this structure from a learned potential's guess, which lay near the starting structure.", "Formation energy: 0.049 eV per atom, from antiferromagnetic γ-Mn (space group I4/mmm, not its usual form), hcp Zn (space group P6_3/mmc) and grey As (space group R-3m).", "Magnetism: undecided, since the lowest states are too close to rank with confidence. One has a net moment of 6.3 μB per formula unit, and the results here are for another, which is antiferromagnetic, with no net moment. Spins are parallel out to 7.08 Å, and opposed in all of the Mn–Mn pairs at 8.16 Å and in none at 8.17 Å. The spins form (001) layers 1.8 to 7.8 Å apart, two up and two down. The moments within atomic spheres, whose radii are about 0.4 of each atom's shortest bond and so grow with it, are Mn ±3.15, As ±0.16 μB.", "This is the lowest state found from 14 collinear starts. On the structure relaxed from parallel spins, rougher runs with fewer k-points give the states these energies in meV per Mn, by the share of Mn–Mn pairs that are opposed: this order (none at 2.96 Å and all at 8.16 Å), −2.0; parallel, 0; all at 2.96 Å and all at 8.16 Å, +40; 1/6 at 2.96 Å and 5/6 at 8.16 Å, +45. With each relaxed and with the full k-points, this state lies 1.5 meV per Mn below parallel spins. The list leaves out further states, from +57 up.", "Band gap (vdW-DF2): none, so it is a metal. The density of states at the Fermi level, averaged over about 0.1 eV, is 0.70 per eV per atom."]}, "run_times": {"this_calculation": ["The learned potential PET-OMat, first guess at the structure, which DFT may not use (5 atoms): 8 s on 4 vCPUs (AMD EPYC).", "VASP, vdW-DF2 single point, 16 runs (spin-polarised, light settings): from 32 s (5 atoms, 75 k-points) to 4.8 min (10 atoms, 128 k-points) on 16 vCPUs, summing to 38 min.", "VASP, vdW-DF2 single point (20 atoms, 64 k-points, spin-polarised, light settings): 6.8 min on 32 vCPUs (AMD EPYC).", "The learned potential PET-OMat, finite-difference Hessian to precondition DFT's relaxation, 4 runs: from 11 s (5 atoms) to 12 s (10 atoms) on 4 vCPUs (AMD EPYC), summing to 47 s.", "VASP, vdW-DF2 relaxation, 4 runs (spin-polarised): from 3.3 min (5 atoms, 144 k-points, 3 steps) to 23 min (5 atoms, 288 k-points, 19 steps) on 16 vCPUs, summing to 46 min.", "VASP, vdW-DF2 single point with band energies (10 atoms, 225 k-points, bands at 71 k-points, spin-polarised): 11 min on 16 vCPUs (AMD EPYC).", "Together these used 29 vCPU-hours."]}}